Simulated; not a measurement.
{"formula": "Ti8MnCu3", "space_group": "P4/mmm", "property": "plasma frequency and Fermi velocity", "method": {"name": "r²SCAN", "program": "The DFT code and BoltzTraP2 26.3.1", "known_error": "In our tests on 28 metals, its plasma frequencies missed the measured ones by 13% in the median and were mostly too high, most of all in the magnets Fe and FeSn, at 1.7 and 2.6 times the measured."}, "notes": ["BoltzTraP2 interpolated the bands from 288 irreducible k-points. The sums over the Fermi surface are at 300 K, without spin–orbit coupling. The plasma frequency is Drude's, unscreened. All electrons are taken to have one mean free path λ, which isn't calculated. Correlations that make electrons heavier are left out.", "These are the figures of the magnetic order that is given, and can change much with that order.", "The remaining notes are on the crystal's structure and ground state.", "r²SCAN can give a metal moments that are too large, or that the real one lacks, and can choose the wrong order."], "caution": "The crystal's structure or ground state is in some doubt; see the notes after the results.", "values": {"plasma_frequency_eV": 3.0, "rms_fermi_velocity_1e5_m_per_s": 2.93, "resistivity_times_mean_free_path_1e-16_ohm_m2": 18.0, "lowest_plasma_frequency_eV": 1.94, "highest_plasma_frequency_eV": 3.4, "resistivity_times_mean_free_path_along_best_axis_1e-16_ohm_m2": 14.0, "resistivity_times_mean_free_path_along_worst_axis_1e-16_ohm_m2": 43.2, "spin_polarisation_of_current_percent": 4}, "structure": {"cell": {"a": 2.909, "c": 21.93}, "sites": [["Ti", "2g", 0, 0, 0.1761], ["Ti", "2g", 0, 0, 0.3341], ["Ti", "2h", 0.5, 0.5, 0.0858], ["Ti", "2h", 0.5, 0.5, 0.4209], ["Mn", "1a", 0, 0, 0], ["Cu", "1b", 0, 0, 0.5], ["Cu", "2h", 0.5, 0.5, 0.2552]], "relaxed_in": "r²SCAN", "starting_structure": "a calculated one, made by putting other elements into a structure from the Materials Project or the Crystallography Open Database and relaxing it with the learned potential PET-OMat"}, "ground_state": {"method": "r²SCAN", "program": "dft", "energy_above_hull_meV_per_atom": 20, "magnetic_order": "ferrimagnetic", "kind_of_order_is_decided_in_this_method": false}, "notes_on_the_results": {"notes": ["The plasma frequency is 3.40 eV in the ab plane and 1.94 along c, with a root mean square of 3.00.", "The resistivity times λ is 14.0 × 10⁻¹⁶ Ω m² in the ab plane and 43.2 along c, with a harmonic mean of 18.0.", "The mean plasma frequency is 2.16 eV for the majority spin and 2.07 eV for the minority spin, which add in squares. In these sums the two spins have 0.23 and 0.39 states per eV and atom, with root-mean-square velocities of 3.50 and 2.54 × 10⁵ m/s. With one relaxation time, the current's spin polarisation is 4%, in favour of the majority spin.", "The remaining notes are on the crystal's structure and ground state.", "The magnetic order is undecided, since the lowest states are too close to rank with confidence."]}, "run_times": {"this_property": ["r²SCAN single point with band energies, 5 runs (12 atoms, 576 k-points, spin-polarised): from 26 s (bands at 135 k-points) to 72 s (bands at 320 k-points) on 16 vCPUs (AMD EPYC), summing to 3.6 min.", "BoltzTraP2, band interpolation and Boltzmann transport, 3 runs (12 atoms, 22 bands): from 5 s (63 irreducible k-points) to 6 s (288 irreducible k-points) on 4 vCPUs (Intel Xeon), summing to 17 s.", "Together these used 58 vCPU-minutes."]}}